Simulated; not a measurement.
{"formula": "Ba6P3O", "space_group": "Cmc2_1", "property": "magnetic moments under pressure", "method": {"name": "r²SCAN+rVV10, from cells of slightly less and more volume with the shape and atoms relaxed, at 0 K", "program": "dft", "known_error": "In our tests of r²SCAN on three strongly magnetic metals, the net moment's fall with pressure was within 12% of the measured one in two of them, but three times too small in YFe₂, and in 29 crystals whose d ln m/d ln V was 1 or more, another meta-GGA found no magnetic order in half, and typically differed by a factor of two in the rest."}, "notes": ["The remaining notes are on the crystal's structure and ground state.", "r²SCAN+rVV10 can give a metal moments that are too large, or that the real one lacks, and can choose the wrong order."], "caution": "Some of these results are doubtful; see the notes after them.", "values": {"log_moment_slope_with_log_volume": null, "hydrostatic_bulk_modulus_GPa": 29.8}, "structure": {"cell": {"a": 12.426, "b": 15.492, "c": 7.507}, "sites": [["Ba", "4a", 0, 0.0365, 0], ["Ba", "4a", 0, 0.212, 0.4844], ["Ba", "8b", 0.1515, 0.2607, 0.9964], ["Ba", "8b", 0.1534, 0.4837, 0.4661], ["P", "4a", 0, 0.3796, 0.7447], ["P", "8b", 0.1817, 0.1051, 0.6967], ["O", "4a", 0, 0.1787, 0.1475]], "relaxed_in": "r²SCAN+rVV10", "starting_structure": "a calculated one from the Alexandria database"}, "ground_state": {"method": "r²SCAN+rVV10", "program": "dft", "energy_above_hull_meV_per_atom": 58, "magnetic_order": "ferromagnetic", "kind_of_order_is_decided_in_this_method": false}, "notes_on_the_results": {"notes": ["With 2% less and more volume (steps of 0.02 in ln V), and the shape and atoms relaxed, in the same magnetic order, the pressure changes by +0.62 and −0.58 GPa, which is a bulk modulus of 29.8 GPa. Each 1% of volume changes a by 0.38%, b by 0.37% and c by 0.25%.", "The integral of the spin density's size, which is 0.09 μB per atom, changes by +1.80% when squeezed and by −0.89% when stretched. Those make no single slope, as where the spin state changes. The squeezed side alone gives a d ln m/d ln V of −0.90 and the stretched side −0.45, and neither counts as a result.", "The remaining notes are on the crystal's structure and ground state.", "The magnetic order is undecided, since no order with opposed spins was tried."]}, "run_times": {"this_property": ["r²SCAN+rVV10 relaxation in a fixed cell, 6 runs (20 atoms, 120 k-points, spin-polarised): from 75 s (1 step) to 3.3 min (5 steps) on 16 vCPUs (AMD EPYC), summing to 15 min."]}}